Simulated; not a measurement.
{"formula": "BiAlOsO6", "space_group": "P312", "property": "relaxed structure and formation energy", "method": {"name": "r²SCAN", "program": "dft", "known_error": "On oxides and halides in our tests, it missed measured formation enthalpies by 0.07 eV per atom and volumes by 1% on average. Its competing phases and elements may have used any of our builds. Put on one zero, their energies agreed within 0.13 meV per atom in nine of ten, but about one magnetic run in fifty ended in another state."}, "notes": ["A learned potential took the relaxation's first steps, and DFT finished it. No distortion of lower symmetry was looked for, except any that an order of spins or orbitals brings, so the crystal may be unstable against one.", "The values with spin–orbit coupling rest on a further run, with no atom moved and the spins started along c. All the others leave it out. In our tests on four compounds of Pb, formation energies lay 0.12 eV per atom below measured enthalpies on average without the coupling, and 0.03 below with it.", "The hull is built from a list of measured and predicted phases of these elements, in the same method. Most of those were relaxed by a learned potential and then loosely by DFT, which in a few left the potential's cell as it was.", "In our tests the cohesive energies of 22 transition metals missed by 0.4 eV per atom on average, and a compound carries its elements' errors in proportion.", "Without spin–orbit coupling, which lowers free atoms of Tl, Pb, Bi and Po, the cohesive energy is too high.", "The states at the Fermi level are averaged over about 0.1 eV.", "Our list of phases has no other structure of this formula, so none was compared.", "Without a U, r²SCAN can turn an insulating oxide or halide with moments into a metal.", "The magnetic orders were compared without spin–orbit coupling, which is strong on Os, and can change which is lowest.", "r²SCAN can give a metal moments that are too large, or that the real one lacks, and can choose the wrong order."], "caution": "Some of these results are doubtful; see the notes after them.", "structure": {"cell": {"a": 5.059, "c": 4.92}, "sites": [["Bi", "1a", 0, 0, 0], ["Al", "1d", "1/3", "2/3", 0.5], ["Os", "1f", "2/3", "1/3", 0.5], ["O", "6l", 0.0031, 0.3753, 0.2872]], "relaxed_in": "r²SCAN", "before_relaxation": {"source": "a calculated one from the Alexandria database", "space_group": "P312", "cell": {"a": 5.114, "c": 4.963}, "sites": [["Bi", "1a", 0, 0, 0], ["Al", "1d", "1/3", "2/3", 0.5], ["Os", "1f", "2/3", "1/3", 0.5], ["O", "6l", 0.0036, 0.3738, 0.2869]]}}, "values": {"formation_energy_eV_per_atom": -1.753, "energy_above_hull_meV_per_atom": 32, "cohesive_energy_eV_per_atom": 5.2, "band_gap_eV": 0.0, "states_at_fermi_level_per_eV_per_atom": 0.2, "unenhanced_sommerfeld_coefficient_mJ_per_K2_per_mol_of_atoms": 0.46, "density_g_per_cm3": 7.95, "volume_Å3_per_atom": 12.12, "magnetic_order": "antiferromagnetic", "kind_of_order_is_decided_in_this_method": false, "net_moment_μB_per_formula_unit": 0.0, "formation_energy_with_spin_orbit_eV_per_atom": -1.701, "band_gap_with_spin_orbit_eV": 0.0, "states_at_fermi_level_with_spin_orbit_per_eV_per_atom": 0.17, "dimensions_of_bonding": 3, "is_polar": false, "nearest_neighbours_Å": {"Al–O": 1.9, "Os–O": 1.92, "Bi–O": 2.36}, "neighbours": {"Bi": "6 O at 2.36 Å [BiO₆ octahedron]", "Al": "6 O at 1.90 Å [AlO₆ octahedron, angles 81 to 95°]", "Os": "6 O at 1.92 Å [OsO₆ octahedron, angles 80 to 95°]", "O": "1 Al at 1.90 Å, 1 Os at 1.92 Å (Al–O–Os 100°) and 1 Bi at 2.36 Å"}, "shortest_distances_of_other_pairs_Å": {"Al–Os": 2.92, "Bi–Al": 3.82, "Bi–Os": 3.82}, "lowest_mixture_of_other_formulas": [{"formula": "BiOsO4", "space_group": "C2/c", "share_of_atoms": 0.444, "formation_energy_eV_per_atom": -1.238, "structure_is_from": "our own calculations"}, {"formula": "Bi2Al4O9", "space_group": "Pbam", "share_of_atoms": 0.278, "formation_energy_eV_per_atom": -2.661, "structure_is_from": "the Materials Project"}, {"formula": "OsO4", "space_group": "C2/c", "share_of_atoms": 0.185, "formation_energy_eV_per_atom": -1.023, "structure_is_from": "the Materials Project"}, {"formula": "Al2O3", "space_group": "R-3c", "share_of_atoms": 0.093, "formation_energy_eV_per_atom": -3.308, "structure_is_from": "the Materials Project"}], "energy_above_that_mixture_meV_per_atom": 32}, "notes_on_the_results": {"notes": ["Through its 6 O, Bi shares corners with 6 Al and 6 Os. Through its 6 O, Al shares edges with 3 Os, and corners with 6 Bi. Through its 6 O, Os shares edges with 3 Al, and corners with 6 Bi.", "The formation energy is relative to rhombohedral Bi, fcc Al, hcp Os and O₂ molecules.", "The magnetic order is undecided, since the states that were compared may fill their orbitals differently.", "In its magnetic order, a distortion strains the crystal by up to 0.8% and shifts atoms by up to 0.06 Å, which is averaged out in the structure that is given. Before that averaging, Os has 6 O (2 at 1.89, 2 at 1.91 and 2 at 1.95 Å).", "It has no gap, as the valence and conduction bands overlap, by at least 0.33 eV.", "With spin–orbit coupling it has no gap, as the valence and conduction bands overlap by at least 0.21 eV. Without it there is none, as they overlap by at least 0.33 eV. The two overlaps come from different k-points, so a change in them needn't all be the coupling's."]}, "run_times": {"relaxation_and_ground_state": ["The learned potential PET-MAD, first guess at the structure, which DFT may not use (9 atoms): 12 s on 4 vCPUs (AMD EPYC).", "r²SCAN single point, 9 runs: from 7 s (9 atoms, 6×6×6 k-mesh, light settings) to 21 s (18 atoms, 108 k-points, spin-polarised, light settings) on 4 vCPUs (Intel Xeon), summing to 2.1 min.", "r²SCAN single point, 7 runs (spin-polarised): from 10 s (18 atoms, 96 k-points, light settings) to 53 s (18 atoms, 500 k-points) on 16 vCPUs (Intel Xeon), summing to 2.4 min.", "r²SCAN relaxation, 4 runs (spin-polarised): from 17 s (9 atoms, 8×8×8 k-mesh, 6 steps) to 58 s (9 atoms, 384 k-points, 11 steps) on 16 vCPUs (Intel Xeon), summing to 2.5 min.", "r²SCAN single point with band energies, 2 runs (18 atoms, 500 k-points, spin-polarised): 58 s (bands at 10 k-points) and 85 s (bands at 291 k-points) on 16 vCPUs (Intel Xeon).", "r²SCAN single point with density of states (18 atoms, 96 k-points, 768-point k-mesh for the density of states, spin-polarised): 40 s on 16 vCPUs (Intel Xeon).", "r²SCAN+SOC single point with density of states (18 atoms, 96 k-points, 768-point k-mesh for the density of states): 2.7 min on 16 vCPUs (Intel Xeon).", "r²SCAN+SOC single point with band energies (18 atoms, 96 k-points, bands at 13 k-points): 15 s on 16 vCPUs (AMD EPYC).", "Together these used 3.1 vCPU-hours."]}}